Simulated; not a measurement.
{"formula": "TiMnIrAl", "space_group": "I-4m2", "property": "magnetic ordering temperature, exchange couplings and magnons", "method": {"name": "r²SCAN linear response, with a classical Monte Carlo", "program": "The DFT code and UppASD 6.0.2"}, "notes": ["The spins are turned slightly, with all the electrons free to relax, and the energy is mapped on E = −Σ J e·e over pairs of unit vectors, so a positive J favours parallel spins.", "The Curie–Weiss temperature is much rougher than an ordering temperature, and can have the wrong sign where couplings compete.", "A coupling's neighbours are the number of such pairs that an atom of its first site has, on average.", "With the same couplings, quantum spins S would have mean-field and Curie–Weiss temperatures (S + 1)/S times as large as these classical ones.", "The values leave out spin–orbit coupling.", "The remaining notes are on the crystal's structure and ground state.", "r²SCAN can choose the wrong magnetic order, or give one to a crystal that really has none."], "caution": "Some of these results are doubtful; see the notes after them.", "values": {"neel_temperature_K": 484, "mean_field_temperature_K": 647, "curie_weiss_temperature_K": -812, "model_keeps_the_order": true, "magnon_bandwidth_meV": 113, "mean_spins_with_what_they_induce_μB": {"Mn": 3.91}, "chief_couplings": [{"pair": "Mn–Mn", "distance_Å": 4.3, "neighbours": 8, "spins": "half opposed", "J_meV": -18.1}, {"pair": "Mn–Mn", "distance_Å": 4.42, "neighbours": 4, "spins": "opposed", "J_meV": -20.4}, {"pair": "Mn–Mn", "distance_Å": 5.9, "neighbours": 2, "spins": "opposed", "J_meV": -9.7}, {"pair": "Mn–Mn", "distance_Å": 6.25, "neighbours": 4, "spins": "parallel", "J_meV": 12.3}, {"pair": "Mn–Mn", "distance_Å": 7.37, "neighbours": 8, "spins": "parallel", "J_meV": 0.8}, {"pair": "Mn–Mn", "distance_Å": 7.58, "neighbours": 8, "spins": "parallel", "J_meV": -0.9}, {"pair": "Mn–Mn", "distance_Å": 7.58, "neighbours": 8, "spins": "opposed", "J_meV": -0.4}, {"pair": "Mn–Mn", "distance_Å": 9.39, "neighbours": 4, "spins": "opposed", "J_meV": 1.1}, {"pair": "Mn–Mn", "distance_Å": 9.39, "neighbours": 4, "spins": "parallel", "J_meV": 0.3}]}, "structure": {"cell": {"a": 4.419, "c": 5.902}, "sites": [["Ti", "2a", 0, 0, 0], ["Mn", "2c", 0, 0.5, 0.25], ["Ir", "2d", 0, 0.5, 0.75], ["Al", "2b", 0, 0, 0.5]], "relaxed_in": "r²SCAN", "starting_structure": "a calculated one from the Open Quantum Materials Database"}, "ground_state": {"method": "r²SCAN", "program": "dft", "energy_above_hull_meV_per_atom": 0, "magnetic_order": "antiferromagnetic"}, "notes_on_the_results": {"notes": ["In this calculation it is an insulator, with a gap of 0.11 eV. That is judged on a k-mesh, between whose points so narrow a gap may close.", "All of one atom's couplings add up to: Mn +168 meV. In such a sum each counts as positive where it favours this order. The model fades them out between 7 and 14 Å, and each sum is of the faded ones, though the chief couplings are given whole. In the model, parallel spins lie 189 meV per spin above this order, with the structure held.", "In the model this order is stable against every small turn, so no spiral, canting or other order lies lower. But the DFT code, with all the couplings that its k-mesh gives and none faded out, warned that the order is unstable. So it is doubtful that the order holds, though the model keeps it.", "Couplings that oppose this order cancel 33% of those that favour it. The Monte Carlo's figure is sensitive to errors in that share.", "The magnons are from linear spin-wave theory without anisotropy, and a softer mode lies below the long waves, so no speed is given for them.", "The response is on a k-mesh of 147 points, with a smearing of 0.05 eV. The DFT code warned that this smearing is too wide for a gap on that mesh, so the couplings may be far from those at 0 K. The DFT code warned that this mesh is coarse for partly filled bands, so the couplings may be far off.", "For Cr, Mn, Fe and Ni, r²SCAN's couplings are usually too strong (judging by Alaei et al., arXiv:2504.15764). Classical spins order too low, which partly hides that in the temperature.", "The remaining notes are on the crystal's structure and ground state.", "The crystal's relaxation began in space group F-43m with 4 atoms in the primitive cell, and didn't keep that symmetry.", "Calculated moments can open a gap as narrow as this crystal's in one that is really a metal, as r²SCAN's do in TaSe₂, though a real gap may also be wider."]}, "run_times": {"this_property": ["r²SCAN single point (16 atoms, 75 k-points, spin-polarised, light settings): 22 s on 4 vCPUs (AMD EPYC).", "r²SCAN single point with exchange couplings (16 atoms, 147 k-points, spin-polarised): 8.9 min on 16 vCPUs (Intel Xeon).", "UppASD, classical Heisenberg Monte Carlo temperature scan with the model's ground state and spin waves (4 spins and 400 couplings per cell, supercells of some thousands of spins): 3.1 min on 2 vCPUs (AMD EPYC).", "Together these used 2.5 vCPU-hours."]}}